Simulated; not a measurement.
{"formula": "Sc2FeAu", "space_group": "P4/mmm", "property": "relaxed structure and formation energy", "method": {"name": "r²SCAN", "program": "our DFT code", "known_error": "On magnetic metals in our tests, it missed measured formation enthalpies by 0.08 eV per atom and volumes by 2% on average. Its competing phases and elements may have used any of our builds. Put on one zero, their energies agreed within 0.13 meV per atom in nine of ten, but about one magnetic run in fifty ended in another state."}, "notes": ["A learned potential took the relaxation's first steps, and DFT finished it. No distortion of lower symmetry was looked for, except any that an order of spins or orbitals brings, so the crystal may be unstable against one.", "The values with spin–orbit coupling rest on a further run, with no atom moved and the spins started along c. All the others leave it out. In our tests on six compounds, our DFT code and VASP differed by 0.01 eV per atom on average in the coupling's effect on the formation energy.", "The hull is built from a list of measured and predicted phases of these elements, in the same method. Most of those were relaxed by a learned potential and then loosely by DFT, which in a few left the potential's cell as it was.", "In our tests the cohesive energies of 22 transition metals missed by 0.4 eV per atom on average, and a compound carries its elements' errors in proportion.", "The states at the Fermi level are averaged over about 0.1 eV.", "The formation energy is relative to hcp Sc (ferromagnetic in r²SCAN, unlike the real metal; the moments lower that metal by about 40 meV per Sc atom), ferromagnetic bcc Fe and fcc Au.", "Our list of phases has no other structure of this formula, so none was compared.", "r²SCAN puts the magnetic metals Cr, Fe and Co too low in energy beside many of their compounds, so one that has been made can seem unstable, most of all where that element is among its competing phases. In our tests, the formation energies of CoSb, Co₂P, Zr₂Co, HfCo₂, FeGe, FeSi and Cr₃Si lay about 0.1 to 0.2 eV per atom above measured ones, but those of Pt's alloys with Cr or Fe (CrPt₃, FePt, FePt₃ and Fe₃Pt) lay about as far below.", "r²SCAN can give a metal moments that are too large, or that the real one lacks, and can choose the wrong order."], "values": {"formation_energy_eV_per_atom": -0.419, "energy_above_hull_meV_per_atom": 126, "cohesive_energy_eV_per_atom": 4.45, "band_gap_eV": 0.0, "states_at_fermi_level_per_eV_per_atom": 0.91, "unenhanced_sommerfeld_coefficient_mJ_per_K2_per_mol_of_atoms": 2.13, "density_g_per_cm3": 7.99, "volume_Å3_per_atom": 17.81, "magnetic_order": "ferromagnetic", "kind_of_order_is_decided_in_this_method": true, "net_moment_μB_per_formula_unit": 1.05, "formation_energy_with_spin_orbit_eV_per_atom": -0.438, "band_gap_with_spin_orbit_eV": 0.0, "states_at_fermi_level_with_spin_orbit_per_eV_per_atom": 0.88, "dimensions_of_bonding": 3, "is_polar": false, "nearest_neighbours_Å": {"Sc–Fe": 2.79, "Sc–Au": 2.92}, "neighbours": {"Sc": "4 Fe at 2.79 Å, 4 Au at 2.92 Å and 6 Sc (1 at 3.08, 4 at 3.28 and 1 at 3.53 Å)", "Fe": "8 Sc at 2.79 Å, 4 Fe at 3.28 Å and 2 Au at 3.30 Å", "Au": "8 Sc at 2.92 Å, 4 Au at 3.28 Å and 2 Fe at 3.30 Å"}, "lowest_mixture_of_other_formulas": [{"formula": "Sc2Au", "space_group": "Pnma", "share_of_atoms": 0.375, "formation_energy_eV_per_atom": -0.715, "structure_is_from": "the Materials Project"}, {"formula": "ScFe2", "space_group": "Fd-3m", "share_of_atoms": 0.375, "formation_energy_eV_per_atom": -0.164, "structure_is_from": "the Materials Project"}, {"formula": "ScAu", "space_group": "Cmcm", "share_of_atoms": 0.25, "formation_energy_eV_per_atom": -0.86, "structure_is_by_analogy": true}], "energy_above_that_mixture_meV_per_atom": 126}, "structure": {"cell": {"a": 3.284, "c": 6.607}, "sites": [["Sc", "2g", 0, 0, 0.2329], ["Fe", "1c", 0.5, 0.5, 0], ["Au", "1d", 0.5, 0.5, 0.5]], "relaxed_in": "r²SCAN", "before_relaxation": {"source": "a calculated one from the Alexandria database", "space_group": "P4/mmm", "cell": {"a": 3.196, "c": 6.796}, "sites": [["Sc", "2g", 0, 0, 0.2207], ["Fe", "1c", 0.5, 0.5, 0], ["Au", "1d", 0.5, 0.5, 0.5]]}}, "notes_on_the_results": {"notes": ["The ScAu in the mixture lies 5 meV per atom below a measured form, which is in space group Pm-3m (COD 1510291)."]}, "run_times": {"relaxation_and_ground_state": ["The learned potential PET-OMat, first guess at the structure, which DFT may not use (4 atoms): 9 s on 4 vCPUs (Intel Xeon).", "Our DFT code, r²SCAN single point, 11 runs: from 5 s (4 atoms, 576 k-points, light settings) to 59 s (16 atoms, 144 k-points, spin-polarised, light settings) on 4 vCPUs, summing to 3.6 min.", "Our DFT code, r²SCAN single point, 2 runs (16 atoms, spin-polarised): 18 s (144 k-points, light settings) and 44 s (784 k-points) on 16 vCPUs (AMD EPYC).", "Our DFT code, r²SCAN relaxation, 2 runs (4 atoms, 7 steps): 13 s (512 k-points) and 25 s (576 k-points, spin-polarised) on 4 vCPUs (AMD EPYC).", "Our DFT code, r²SCAN relaxation, 6 runs (spin-polarised): from 16 s (4 atoms, 2,744 k-points, 5 steps) to 3.2 min (16 atoms, 784 k-points, 5 steps) on 16 vCPUs, summing to 5.0 min.", "Our DFT code, r²SCAN single point, 4 runs (spin-polarised, light settings): from 21 s (4 atoms, 576 k-points) to 42 s (8 atoms, 256 k-points) on 4 vCPUs (AMD EPYC), summing to 1.8 min.", "Our DFT code, r²SCAN single point with band energies (4 atoms, 3,136 k-points, bands at 269 k-points, spin-polarised): 18 s on 16 vCPUs (Intel Xeon).", "Our DFT code, r²SCAN single point with density of states (4 atoms, 2,000 k-points, spin-polarised): 25 s on 4 vCPUs (AMD EPYC).", "Our DFT code, r²SCAN+SOC single point with density of states (4 atoms, 2,000 k-points): 37 s on 16 vCPUs (Intel Xeon).", "Together these used 2.3 vCPU-hours."]}}